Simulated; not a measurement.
{"formula": "CaMn2Bi2", "space_group": "P-3m1", "property": "phonon spectrum", "method": {"name": "harmonic phonons by finite displacements in r²SCAN+rVV10", "program": "The DFT code for the forces and phonopy 4.13 for the interpolation, with our own scripts for the force constants and sums", "known_error": "In our tests of r²SCAN on magnetic insulators, mostly with a U, the highest optical frequency at Γ, without any longitudinal shift, was typically 1% from the measured one and at worst 35% (17 crystals), and the entropy, which lacks the spins' part, up to 22% too low (4)."}, "notes": ["The force constants are from frozen waves at 4 distinct wavevectors, on a superlattice that is at least 9 Å across.", "The LO–TO splitting is from Born charges and ε∞ found by perturbation theory with PBEsol+U, on the crystal as relaxed in PBEsol+U, with a U of 3.9 eV on Mn, so the longitudinal modes and the highest frequency are less sure than the rest.", "The optical frequencies at Γ are without the shift of the longitudinal modes.", "On a superlattice under 10 Å across the displacements may be off by 5% or more, since it has few of the long waves on which they rest.", "The sums over the modes are given whether or not the crystal survives to each temperature, and leave out anharmonicity, thermal expansion and the spins' part.", "An instability between the calculated wavevectors could be missed, as could a weak one to a uniform strain.", "The Debye temperature is that of a Debye spectrum with the same mean frequency, and can lie far from the usual one, which rests on the sound waves.", "The dispersion's lines are in the reciprocal axes of the conventional cell, and run from Γ up to the wave that doubles the primitive cell. A point with * is interpolated, which is least sure for the lowest branches, and can make a real mode imaginary. At ζ = 0 the longitudinal modes have their shift for that direction. On a superlattice under 10 Å across, a low mode with * can be off by half or more, as one was in our test of HfVGe.", "The vibrations are calculated without spin–orbit coupling, which can shift them with such heavy atoms.", "The remaining notes are on the crystal's structure and ground state.", "The ground state's two gaps alone don't show whether spin–orbit coupling has inverted the bands.", "Without spin–orbit coupling, the gap in r²SCAN+rVV10 of a compound of Pb, Bi or Po can be far wider than the real one, as it is in PbTe and Bi₂Te₃.", "With spin–orbit coupling a gap in r²SCAN+rVV10 is usually too narrow, unless the bands are inverted, so it needn't be nearer the real one than the gap without.", "r²SCAN+rVV10 can choose the wrong magnetic order, or give one to a crystal that really has none."], "structure": {"cell": {"a": 4.596, "c": 7.561}, "sites": [["Ca", "1a", 0, 0, 0], ["Mn", "2d", "1/3", "2/3", 0.3834], ["Bi", "2d", "1/3", "2/3", 0.7519]], "relaxed_in": "r²SCAN+rVV10", "starting_structure": "a calculated one from the Materials Project"}, "values": {"has_imaginary_modes": false, "highest_frequency_cm-1": 198, "optical_frequencies_at_gamma_cm-1": [53, 53, 93, 138, 138, 155, 155, 161, 162, 162, 165, 195], "highest_longitudinal_frequency_at_gamma_cm-1": 198, "frequencies_at_zone_boundary_cm-1": {"L": [34, 40, 58, 63, 74, 97, 133, 138, 149, 156, 157, 162, 166, 179, 192], "A": [35, 35, 41, 41, 55, 81, 138, 138, 157, 157, 160, 160, 160, 195, 196], "M": [44, 46, 50, 59, 81, 89, 137, 142, 146, 150, 151, 164, 176, 183, 185]}, "dispersion_cm-1": {"(ζ, 0, 0)": {"ζ = 0": [0, 0, 0, 53, 53, 93, 138, 139, 155, 155, 161, 162, 165, 183, 195], "ζ = 1/8*": [17, 19, 34, 53, 57, 90, 136, 139, 155, 156, 160, 162, 165, 183, 193], "ζ = 1/4*": [31, 37, 52, 58, 63, 86, 134, 141, 150, 155, 158, 163, 170, 183, 189], "ζ = 3/8*": [40, 49, 50, 57, 76, 89, 136, 141, 146, 153, 154, 164, 174, 183, 186], "ζ = 1/2": [44, 46, 50, 59, 81, 89, 137, 142, 146, 150, 151, 164, 176, 183, 185]}, "(ζ, ζ, 0)": {"ζ = 0": [0, 0, 0, 53, 53, 93, 138, 139, 155, 155, 161, 162, 165, 183, 195], "ζ = 1/6*": [31, 48, 53, 61, 62, 87, 136, 139, 145, 156, 159, 167, 171, 180, 188], "ζ = 1/4*": [41, 51, 51, 65, 77, 93, 134, 137, 139, 158, 159, 169, 171, 179, 184], "ζ = 1/3*": [47, 47, 47, 69, 90, 90, 132, 137, 137, 162, 164, 164, 170, 181, 181], "ζ = 1/2": [44, 46, 50, 59, 81, 89, 137, 142, 146, 150, 151, 164, 176, 183, 185]}, "(0, 0, ζ)": {"ζ = 0": [0, 0, 0, 53, 53, 93, 138, 138, 155, 155, 162, 162, 165, 185, 198], "ζ = 1/8*": [10, 10, 18, 52, 52, 92, 138, 138, 156, 156, 162, 162, 164, 187, 197], "ζ = 1/4*": [20, 20, 35, 49, 49, 89, 138, 138, 156, 156, 161, 161, 162, 191, 197], "ζ = 3/8*": [29, 29, 45, 45, 49, 84, 138, 138, 157, 157, 160, 161, 161, 194, 196], "ζ = 1/2": [35, 35, 41, 41, 55, 81, 138, 138, 157, 157, 160, 160, 160, 195, 196]}}, "density_of_states": {"bin_width_cm-1": 10, "percent_of_modes": [0, 0, 1, 5, 9, 10, 3, 3, 6, 2, 0, 0, 0, 10, 9, 13, 11, 6, 9, 2]}, "mean_frequency_cm-1": 119, "mean_frequency_by_element_cm-1": {"Ca": 147, "Mn": 145, "Bi": 79}, "debye_temperature_of_the_mean_frequency_K": 229, "widest_gap_cm-1": 35, "branch_groups": [{"branches": 6, "range_cm-1": [0, 97], "kinetic_energy_percent": {"Bi": 81, "Mn": 14}}, {"branches": 9, "range_cm-1": [132, 198], "kinetic_energy_percent": {"Mn": 57, "Ca": 31, "Bi": 12}}], "zero_point_energy_meV_per_atom": 22.2, "vibrational_free_energy_meV_per_atom": {"50 K": 21, "100 K": 14, "200 K": -13, "298 K": -52, "600 K": -215, "1000 K": -491}, "vibrational_entropy_J_per_K_mol_atoms": {"50 K": 7.5, "100 K": 18.1, "200 K": 33.1, "298 K": 42.5, "600 K": 59.7, "1000 K": 72.3}, "isochoric_heat_capacity_J_per_K_mol_atoms": {"50 K": 11.2, "100 K": 19.2, "200 K": 23.2, "298 K": 24.1, "600 K": 24.7, "1000 K": 24.9}, "isochoric_specific_heat_at_298_K_J_per_g_K": 0.213, "mean_on_site_force_constant_N_per_m": {"Ca": 53, "Mn": 74, "Bi": 103}, "rms_displacement_along_one_axis_at_298_K_Å": {"Ca": 0.122, "Mn": 0.121, "Bi": 0.111}, "rms_displacement_along_one_axis_at_0_K_Å": {"Ca": 0.057, "Mn": 0.051, "Bi": 0.037}, "rms_displacement_by_axis_at_298_K_Å": {"Ca": {"c": 0.119, "perpendicular to c": 0.124}, "Mn": {"c": 0.115, "perpendicular to c": 0.123}, "Bi": {"c": 0.107, "perpendicular to c": 0.112}}}, "ground_state": {"method": "r²SCAN+rVV10", "program": "dft", "energy_above_hull_meV_per_atom": 8, "magnetic_order": "antiferromagnetic"}, "notes_on_the_results": {"notes": ["The zone's boundary is listed only where a wave doubles the cell. The softest mode there has 75% of its kinetic energy on Bi and 20% on Mn, and moves the atoms mostly perpendicular to c.", "The forces are those of its calculated antiferromagnetic order at 0 K."]}, "run_times": {"this_property": ["r²SCAN+rVV10 single point (5 atoms, 576 k-points, spin-polarised): 86 s on 4 vCPUs (Intel Xeon).", "r²SCAN+rVV10 single point, 22 runs (spin-polarised): from 36 s to 1.7 min (both of those: 10 atoms, 288 k-points) on 16 vCPUs, summing to 24 min.", "PBEsol+U single point, 5 runs (5 atoms, spin-polarised): from 6 s (75 k-points) to 25 s (384 k-points) on 4 vCPUs (Intel Xeon), summing to 69 s.", "PBEsol+U relaxation (5 atoms, 196 k-points, spin-polarised, 5 steps): 29 s on 4 vCPUs (Intel Xeon).", "PBEsol+U search for the lowest filling of the orbitals (5 atoms, 36 k-points, spin-polarised, light settings): 9 s on 4 vCPUs (Intel Xeon).", "PBEsol+U single point with band energies, 3 runs (5 atoms, 320 k-points, spin-polarised): from 16 s (bands at 6 k-points) to 34 s (bands at 117 k-points) on 4 vCPUs (Intel Xeon), summing to 67 s.", "PBEsol+U DFPT permittivity and Born charges with their ground state (5 atoms, 320 k-points, 1,014-point k-mesh for the density and further k-points of its own for the field's response, spin-polarised): 71 s on 16 vCPUs (Intel Xeon).", "phonopy, phonon spectrum and thermal properties from given force constants (5 atoms): 2 s on 4 vCPUs (AMD EPYC).", "phonopy, phonon density of states from given force constants (5 atoms): 1 s on 4 vCPUs (AMD EPYC).", "phonopy, phonon dispersion from given force constants (5 atoms): 1 s on 4 vCPUs (AMD EPYC).", "Together these used 6.9 vCPU-hours."]}}